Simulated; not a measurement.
{"formula": "SrSb2", "space_group": "Pnma", "property": "electric field gradients and quadrupole couplings", "method": {"name": "r²SCAN+rVV10", "program": "dft", "known_error": "In our tests on 74 crystals, 83 quadrupole couplings of various elements lay typically 10% from the measured ones, and within 25% four times in five, though small ones can be far off."}, "notes": ["The gradients are for atoms at rest. Vzz is the tensor's principal value of largest size. A coupling is the size of eQVzz/h, for the isotope's tabulated quadrupole moment Q (Stone, IAEA, INDC(NDS)-0833, 2021). A site's number counts its element's sites in the structure's order.", "Spin–orbit coupling is left out, which can move the gradients at and beside Sb. In our tests it moved some heavy elements' by next to nothing, and Bi's in Bi₂Se₃ by over half."], "caution": "Some of these results are doubtful; see the notes after them.", "values": {"sites": {"Sr": {"Vzz_1e21_V_per_m2": 1.61, "asymmetry": 0.15, "isotope": "87Sr", "quadrupole_coupling_size_MHz": 11.9, "highest_NQR_line_MHz": 1.97}, "Sb1": {"Vzz_1e21_V_per_m2": -47.4, "asymmetry": 0.16, "Vzz_axis": "at 90° to its shortest bond (to Sb)", "isotope": "121Sb", "quadrupole_coupling_size_MHz": 622, "highest_NQR_line_MHz": 186}, "Sb2": {"Vzz_1e21_V_per_m2": -43.1, "asymmetry": 0.12, "Vzz_axis": "at 88° to its shortest bond (to Sb)", "isotope": "121Sb", "quadrupole_coupling_size_MHz": 566, "highest_NQR_line_MHz": 169}}}, "structure": {"cell": {"a": 7.688, "b": 4.262, "c": 11.706}, "sites": [["Sr", "4c", 0.1815, 0.25, 0.1196], ["Sb", "4c", 0.1291, 0.25, 0.4167], ["Sb", "4c", 0.1584, 0.25, 0.8224]], "relaxed_in": "r²SCAN+rVV10", "starting_structure": "a calculated one from the Alexandria database"}, "ground_state": {"method": "r²SCAN+rVV10", "program": "dft", "energy_above_hull_meV_per_atom": 0, "magnetic_order": "none"}, "notes_on_the_results": {"notes": ["By Löwdin's projections, Sb1's p orbital along the axis of Vzz holds 1.47 electrons, and the two across it 0.95 each on average; Sb2's p orbital along the axis of Vzz holds 1.48 electrons, and the two across it 1.01 each on average. These counts move charge from anions to cations, so they compare only between sites with like neighbours, and to about 0.03 electron. In our tests such counts followed large changes of a gradient, but not always those of about 10%.", "At Sr, a coarser mesh of k-points may change the gradient by up to a quarter, or by 0.04 × 10²¹ V/m² where it is small."]}, "run_times": {"this_property": ["r²SCAN+rVV10 single point with electric field gradients, 2 runs (12 atoms): 11 s (240 k-points) and 52 s (480 k-points) on 16 vCPUs.", "r²SCAN+rVV10 single point (12 atoms, 240 k-points): 11 s on 16 vCPUs (AMD EPYC).", "Together these used 20 vCPU-minutes."]}}